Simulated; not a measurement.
{"material": "amorphous SiO₂/largely crystalline HfO₂ with an oxide layer of 75% P and 25% Li", "family": "dipole layers between amorphous silica and largely crystalline hafnia", "design": {"dopant": "Li", "codopant": "P", "share": 75}, "added_cations_1e14_per_cm2": {"Li": 1.81, "P": 5.44}, "method": "Learned potentials made this structure. NEP89 quenched the two films, and PET-MAD relaxed them, and then, with every mass set to 25 u, melted the middle of the stack at 5000 K, held it at 3200 K for 4.5 ps, cooled it to 1400 K in 9 ps and then to 100 K, and relaxed it. r²SCAN at 500 eV (PAW, Γ point, dipole correction) then relaxed it for up to 12 steps, towards 0.12 eV/Å. Atoms tagged 0 stayed where the potentials put them, and those tagged 2 moved as one body. The undoped stacks' and crystalline oxides' values were calculated beforehand in the DFT code, with the same PAW files. A threshold shift is the vacuum step of a blank, which is the same stack with a layer of HfO₂, less this stack's. In trials with P alone, no chain of bonds joined the silica to the hafnia in 3 of 16 cells. The shift of such a cell is that of two separate faces with the oxide between them, and not of a bonded gate stack.", "check_against_measurements": "This method missed its check: for six elements, differences between mean shifts were 0.32 V off, where 0.25 was allowed and predicting no change gives 0.44. That supports a large change's direction, and not its size. The other quantities are unchecked. No measured shift was compared for Li. No measured shift was compared for P.", "limits": "There is no silicon channel, gate metal or fixed charge, and the layer was put at the interface by hand. The potentials have no explicit long-range electrostatics. PET-MAD's energies favour large dipoles more than r²SCAN's do, so it probably exaggerates differences between layers. The slab's free faces can set its gap. The melt's height is fixed by an assumed volume for each oxide, which the added thickness mostly repeats.", "note": "This is one small glass. Its step scatters from glass to glass by 0.6 to 1.2 V, depending on the layer, so only the mean of many is a prediction. A state's shares are as the DFT code divides it among the atoms, and another division would give other shares.", "zero_of_the_shifts": "The blank only adds HfO₂ to HfO₂, which should shift nothing, yet its vacuum step lies 0.26 ± 0.05 V from that of the stack with no layer, for an unknown cause. So the zero of these shifts is unsure by about that much, and those from the blank were mostly more negative than the measured ones.", "threshold_shift_of_all_cells_V": {"mean": -0.681, "standard_error": 0.123, "cells": 127, "mean_from_the_stack_with_no_layer": -0.417}, "r2SCAN": {"vacuum_step_hafnia_less_silica_eV": 0.612, "slab_gap_eV": 3.058, "highest_filled_state_shares": {"Si": 0.0, "O": 0.95, "Hf": 0.05, "P": 0.0, "Li": 0.0}, "lowest_empty_state_shares": {"Si": 0.09, "O": 0.59, "Hf": 0.0, "P": 0.31, "Li": 0.01}, "threshold_shift_V": -2.407, "largest_force_left_eV_per_angstrom": 0.468, "dopants": {"Li": {"effective_coordination_number": 3.17, "oxygen_bond_angstrom": 1.984, "share_of_its_oxygens_on_Si": 0.0, "share_of_its_oxygens_on_Hf": 0.57}, "P": {"effective_coordination_number": 3.74, "oxygen_bond_angstrom": 1.526, "share_of_its_oxygens_on_Si": 0.09, "share_of_its_oxygens_on_Hf": 0.68}}, "Si_O_Si_bridges": 47, "oxygens_on_one_Si": 2, "O_O_bonds": 0}, "structure_from_the_learned_potentials": {"cell_angstrom": [10.5, 10.5, 30.0], "elements": "Si O O Si O O Si O O O O O O O O O O O Si Si O Si O O O O Si Si O O Si O O Si Si O Si O Si Si O O O O Si Si O O O O O O O Si Si O O O Si Si Si O O Si O O O Si O O O Si O O O O Hf O O O O Hf O O O O Hf O O O O O O Hf O Hf O O Hf O O O O Hf Hf Hf Hf Hf O Hf Hf Hf Hf O Hf Hf Hf O Hf O O O O Hf O Hf O O O O O O O O O O Hf O O Hf O Hf O O O O P O O O O O O O P O O O O P Li O P Li O P P O", "tags": "001001101000110110010000100110111011001001111000011011011100100101110101111211211112112222121222212212221121211121221122111221112212122211222112111111111111111111111111", "positions_angstrom": [[9.808, 4.388, 6.16], [6.827, 3.411, 7.954], [9.71, 6.523, 12.147], [0.954, 9.727, 6.607], [6.502, 7.398, 5.611], [4.89, 6.684, 10.029], [3.005, 4.5, 9.308], [2.878, 5.903, 8.516], [8.696, 7.477, 9.936], [0.759, 0.532, 5.621], [5.803, 4.938, 6.163], [9.678, 7.114, 7.615], [5.3, 5.568, 12.387], [4.217, 1.102, 11.724], [9.866, 4.404, 7.774], [3.076, 8.373, 9.368], [9.522, 1.374, 12.039], [4.779, 7.23, 7.448], [6.358, 0.833, 6.595], [8.526, 0.34, 11.292], [8.28, 4.0, 5.765], [10.03, 7.358, 6.052], [0.396, 3.266, 5.667], [7.738, 0.859, 7.494], [6.414, 4.44, 10.31], [0.888, 8.255, 5.926], [6.811, 3.658, 6.357], [10.076, 6.913, 10.606], [2.324, 9.874, 11.385], [4.859, 0.7, 7.311], [0.097, 4.138, 9.152], [3.114, 7.302, 11.805], [5.96, 2.927, 12.38], [3.263, 0.778, 7.746], [5.83, 3.406, 9.199], [3.25, 4.818, 10.897], [3.914, 7.117, 8.791], [10.159, 9.804, 7.629], [5.731, 1.605, 11.457], [6.037, 6.415, 6.806], [4.265, 3.652, 8.772], [10.45, 3.825, 12.378], [5.888, 1.944, 9.885], [1.647, 3.707, 9.039], [4.145, 6.111, 11.37], [0.844, 1.93, 6.472], [7.196, 6.24, 7.965], [6.655, 10.052, 5.614], [10.175, 5.834, 5.485], [1.59, 1.885, 11.387], [0.036, 5.53, 9.961], [2.39, 1.992, 7.035], [0.773, 7.972, 10.621], [2.801, 0.856, 10.942], [7.415, 8.677, 6.008], [8.882, 9.366, 11.994], [9.942, 2.963, 10.053], [3.099, 0.94, 9.355], [9.21, 0.554, 8.141], [8.287, 7.394, 8.383], [0.075, 2.48, 11.472], [6.299, 2.237, 5.75], [8.869, 8.301, 5.364], [2.333, 8.369, 10.829], [10.222, 1.77, 7.672], [7.872, 4.7, 12.526], [6.972, 0.559, 11.703], [6.392, 4.43, 11.933], [7.6, 8.695, 7.651], [8.912, 0.295, 9.732], [2.43, 9.941, 7.275], [9.429, 5.027, 12.749], [4.639, 9.652, 19.312], [2.569, 7.938, 14.913], [2.758, 5.262, 21.066], [6.31, 9.05, 24.625], [6.591, 9.259, 19.357], [8.301, 8.391, 20.114], [2.812, 9.052, 24.627], [9.929, 2.733, 20.764], [9.681, 0.232, 20.943], [7.082, 3.498, 17.339], [6.094, 5.216, 17.324], [4.556, 6.647, 22.622], [9.836, 6.194, 16.419], [4.512, 7.931, 16.68], [4.554, 2.649, 24.199], [9.808, 6.611, 24.584], [1.058, 9.371, 22.813], [2.808, 3.798, 24.636], [2.748, 0.044, 20.946], [6.306, 1.356, 24.569], [3.864, 4.654, 18.725], [2.808, 10.486, 23.093], [1.05, 1.401, 22.614], [6.31, 10.487, 23.096], [4.554, 1.396, 22.613], [8.621, 5.878, 18.562], [9.809, 10.491, 23.099], [9.81, 9.054, 24.631], [6.299, 5.245, 20.968], [4.559, 9.369, 22.808], [8.058, 1.4, 22.617], [4.56, 7.903, 24.203], [1.188, 1.824, 20.393], [8.21, 1.906, 20.535], [1.056, 2.649, 24.204], [7.922, 6.419, 20.453], [6.303, 3.798, 24.626], [1.296, 6.494, 20.485], [9.95, 9.611, 19.286], [4.762, 6.408, 18.117], [8.061, 7.903, 24.204], [1.051, 0.277, 18.989], [6.306, 5.238, 23.102], [2.807, 5.238, 23.109], [4.472, 4.115, 20.574], [6.168, 7.3, 19.266], [1.059, 7.905, 24.208], [9.806, 1.358, 24.574], [7.906, 3.18, 19.009], [1.326, 3.168, 18.905], [2.183, 8.711, 17.211], [9.808, 5.241, 23.11], [8.062, 6.649, 22.621], [2.624, 9.265, 19.205], [0.914, 8.439, 20.148], [3.088, 7.316, 19.411], [8.059, 4.123, 22.816], [8.062, 9.372, 22.811], [5.793, 2.602, 20.411], [2.808, 6.61, 24.58], [6.387, 0.085, 20.931], [2.804, 1.356, 24.564], [1.057, 4.124, 22.821], [6.311, 6.607, 24.574], [2.138, 4.213, 17.575], [8.602, 4.021, 16.023], [4.554, 4.12, 22.811], [8.056, 2.652, 24.203], [9.806, 3.8, 24.636], [4.517, 1.026, 20.432], [9.838, 5.826, 20.943], [1.054, 6.652, 22.626], [7.923, 8.231, 14.068], [10.415, 9.078, 13.974], [9.875, 6.475, 17.966], [0.674, 5.833, 18.512], [6.948, 9.716, 17.288], [7.781, 1.533, 16.552], [0.65, 4.122, 16.071], [4.172, 0.513, 16.169], [5.426, 2.402, 17.29], [3.626, 1.271, 18.524], [9.852, 4.779, 15.72], [9.929, 7.956, 18.013], [9.487, 10.226, 17.13], [2.887, 6.213, 16.826], [3.085, 2.768, 16.586], [9.088, 8.817, 13.424], [5.324, 9.607, 16.188], [3.139, 2.609, 20.774], [2.989, 7.704, 16.313], [1.175, 9.211, 15.43], [8.088, 0.456, 18.932], [8.1, 0.288, 17.307], [4.077, 1.68, 17.094], [9.798, 5.299, 14.285]]}, "structure_after_r2SCAN": {"cell_angstrom": [10.5, 10.5, 30.0], "elements": "Si O O Si O O Si O O O O O O O O O O O Si Si O Si O O O O Si Si O O Si O O Si Si O Si O Si Si O O O O Si Si O O O O O O O Si Si O O O Si Si Si O O Si O O O Si O O O Si O O O O Hf O O O O Hf O O O O Hf O O O O O O Hf O Hf O O Hf O O O O Hf Hf Hf Hf Hf O Hf Hf Hf Hf O Hf Hf Hf O Hf O O O O Hf O Hf O O O O O O O O O O Hf O O Hf O Hf O O O O P O O O O O O O P O O O O P Li O P Li O P P O", "tags": "001001101000110110010000100110111011001001111000011011011100100101110101111211211112112222121222212212221121211121221122111221112212122211222112111111111111111111111111", "positions_angstrom": [[9.808, 4.388, 6.16], [6.827, 3.411, 7.954], [9.721, 6.438, 12.201], [0.954, 9.727, 6.607], [6.502, 7.398, 5.611], [4.881, 6.687, 10.029], [2.999, 4.5, 9.306], [2.878, 5.903, 8.516], [8.699, 7.436, 9.941], [0.759, 0.532, 5.621], [5.803, 4.938, 6.163], [9.678, 7.114, 7.615], [5.278, 5.568, 12.389], [4.202, 1.09, 11.704], [9.866, 4.404, 7.774], [3.046, 8.355, 9.372], [9.518, 1.381, 12.036], [4.779, 7.23, 7.448], [6.358, 0.833, 6.595], [8.522, 0.352, 11.299], [8.28, 4.0, 5.765], [10.03, 7.358, 6.052], [0.396, 3.266, 5.667], [7.738, 0.859, 7.494], [6.394, 4.44, 10.313], [0.888, 8.255, 5.926], [6.811, 3.658, 6.357], [10.062, 6.879, 10.678], [2.295, 9.884, 11.36], [4.859, 0.7, 7.311], [0.101, 4.162, 9.166], [3.12, 7.323, 11.815], [5.908, 2.931, 12.374], [3.263, 0.778, 7.746], [5.828, 3.406, 9.206], [3.237, 4.834, 10.887], [3.914, 7.117, 8.791], [10.159, 9.804, 7.629], [5.713, 1.608, 11.458], [6.037, 6.415, 6.806], [4.265, 3.652, 8.772], [10.418, 3.812, 12.51], [5.877, 1.945, 9.881], [1.644, 3.709, 9.01], [4.136, 6.121, 11.38], [0.844, 1.93, 6.472], [7.196, 6.24, 7.965], [6.655, 10.052, 5.614], [10.175, 5.834, 5.485], [1.581, 1.914, 11.384], [0.081, 5.561, 9.943], [2.39, 1.992, 7.035], [0.748, 7.959, 10.68], [2.776, 0.867, 10.946], [7.415, 8.677, 6.008], [8.832, 9.381, 12.005], [9.952, 3.02, 10.108], [3.08, 0.943, 9.35], [9.21, 0.554, 8.141], [8.287, 7.394, 8.383], [0.065, 2.515, 11.536], [6.299, 2.237, 5.75], [8.869, 8.301, 5.364], [2.305, 8.367, 10.842], [10.222, 1.77, 7.672], [7.847, 4.658, 12.505], [6.964, 0.581, 11.699], [6.365, 4.427, 11.944], [7.6, 8.695, 7.651], [8.91, 0.299, 9.728], [2.43, 9.941, 7.275], [9.373, 5.002, 12.886], [3.826, 9.755, 19.485], [1.515, 7.94, 15.296], [1.968, 5.248, 21.355], [5.528, 9.08, 24.921], [5.794, 9.313, 19.604], [7.516, 8.417, 20.354], [2.03, 9.083, 24.923], [9.067, 2.763, 20.981], [8.959, 0.259, 21.244], [6.407, 3.658, 17.458], [5.382, 5.365, 17.517], [3.774, 6.677, 22.918], [9.142, 6.211, 16.637], [3.653, 7.959, 16.885], [3.772, 2.679, 24.495], [9.026, 6.641, 24.88], [0.276, 9.402, 23.11], [2.026, 3.828, 24.932], [2.016, 0.055, 21.238], [5.524, 1.386, 24.866], [3.165, 4.693, 19.01], [2.026, 10.517, 23.389], [0.268, 1.432, 22.91], [5.528, 10.518, 23.393], [3.772, 1.427, 22.909], [7.854, 5.886, 18.778], [9.027, 10.521, 23.396], [9.028, 9.085, 24.927], [5.523, 5.308, 21.244], [3.777, 9.4, 23.104], [7.276, 1.43, 22.913], [3.778, 7.933, 24.499], [0.344, 1.825, 20.728], [7.314, 1.987, 20.803], [0.274, 2.679, 24.5], [7.142, 6.452, 20.727], [5.521, 3.828, 24.922], [0.496, 6.481, 20.802], [9.189, 9.627, 19.615], [4.004, 6.441, 18.342], [7.279, 7.934, 24.5], [0.328, 0.277, 19.305], [5.524, 5.268, 23.399], [2.025, 5.269, 23.405], [3.708, 4.14, 20.889], [5.352, 7.369, 19.529], [0.277, 7.936, 24.505], [9.024, 1.389, 24.87], [6.96, 3.211, 19.214], [0.602, 3.138, 19.234], [1.378, 8.717, 17.604], [9.026, 5.271, 23.406], [7.28, 6.68, 22.918], [1.847, 9.216, 19.589], [0.094, 8.418, 20.482], [2.302, 7.301, 19.768], [7.277, 4.154, 23.112], [7.28, 9.402, 23.107], [5.096, 2.641, 20.92], [2.026, 6.64, 24.876], [5.608, 0.091, 21.191], [2.022, 1.386, 24.86], [0.275, 4.155, 23.118], [5.529, 6.638, 24.87], [1.396, 4.221, 17.934], [7.858, 4.16, 16.009], [3.772, 4.151, 23.107], [7.274, 2.682, 24.5], [9.024, 3.83, 24.932], [3.759, 1.089, 20.702], [9.034, 5.834, 21.221], [0.272, 6.682, 22.922], [7.348, 7.983, 13.53], [9.488, 9.245, 14.453], [9.128, 6.476, 18.211], [-0.102, 5.813, 18.798], [6.2, 9.81, 17.545], [7.168, 1.618, 16.878], [-0.131, 4.057, 16.464], [3.406, 0.611, 16.466], [4.763, 2.712, 16.881], [3.434, 1.74, 18.76], [9.206, 4.807, 15.915], [9.201, 7.957, 18.268], [8.75, 10.223, 17.448], [2.066, 6.229, 17.151], [2.296, 2.853, 16.818], [8.537, 8.815, 13.43], [4.471, 9.672, 16.592], [2.376, 2.609, 21.056], [2.108, 7.722, 16.636], [-0.045, 9.149, 16.194], [7.341, 0.5, 19.228], [7.384, 0.347, 17.613], [3.47, 1.905, 17.212], [9.495, 5.269, 14.464]]}, "run_times": ["melt and quench of 2 cells with the learned potential PET-MAD, 64 runs (168 atoms): 2,181 to 4,657 s each on 4 vCPUs (AMD EPYC, Intel Xeon).", "r²SCAN relaxation, 128 runs (168 atoms): 106 to 568 s each on 16 vCPUs (AMD EPYC, Intel Xeon).", "HSE06 single point, 4 runs (168 atoms): 390 to 736 s each on 16 vCPUs (AMD EPYC, Intel Xeon)."]}